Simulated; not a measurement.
{"formula": "TiTe2", "space_group": "R-3m", "property": "phonon-limited electrical resistivity", "method": {"name": "Harmonic phonons and their coupling to the electrons by linear response in PBEsol, with spin–orbit coupling, and then the Boltzmann equation, whose result our own script scales to the converged plasma energy", "program": "dft", "known_error": "In our tests on 16 heavy metals it gave 0.6 to 1.3 times the measured resistivities, and typically 0.85 times."}, "notes": ["The mesh of phonons stands for a supercell 13 Å wide. The electrons' smearing of 0.4 eV, with which the phonons were calculated, can hide a weak charge-density wave. For the sums over the Fermi surface, the phonons and their coupling were interpolated onto a much denser mesh.", "The resistivity that is given without an axis is the inverse of the conductivity's mean over directions, the mean free path is a mean too, and the plasma energy a root mean square.", "In our tests on 19 superconductors, which were without spin–orbit coupling, λ in PBEsol missed the value inferred from experiment by a factor of 1.4 on average.", "It's in PBEsol since we don't run r²SCAN's linear response with spin–orbit coupling."], "caution": "Some of these results are doubtful; see the notes after them.", "values": {"resistivity_300K_microohm_cm": 59, "resistivity_by_axis_300K_microohm_cm": {"a": 42, "c": 320}, "resistivity_rise_300K_percent_per_K": 0.35, "resistivity_77K_microohm_cm": 11, "resistivity_of_8nm_wire_along_best_of_three_axes_300K_microohm_cm": 55, "current_weighted_mean_free_path_300K_nm": 3.8, "drude_lifetime_300K_fs": 7.1, "electronic_thermal_conductivity_by_wiedemann_franz_300K_W_per_m_K": 12, "plasma_energy_eV": 3.4, "plasma_energy_by_axis_eV": {"a": 4.1, "c": 1.2}, "root_mean_square_fermi_speed_1e6_m_per_s": 0.48, "states_of_both_spins_at_fermi_level_per_eV_per_atom": 0.51, "electron_phonon_coupling_lambda": 0.45, "transport_electron_phonon_coupling": 0.62, "phonon_energy_below_which_half_of_the_transport_coupling_lies_meV": 15, "phonon_energy_below_which_half_of_the_resistivity_at_77K_lies_meV": 13}, "measured": ["Measured on TiTe2 (P-3m1): resistivity 439 μΩ cm (single crystal, 295 K)."], "structure": {"cell": {"a": 3.766, "c": 20.709}, "sites": [["Ti", "3a", 0, 0, 0], ["Te", "6c", 0, 0, 0.2507]], "relaxed_in": "r²SCAN+rVV10", "starting_structure": "a calculated one from the Alexandria database"}, "ground_state": {"method": "r²SCAN+rVV10", "program": "dft", "energy_above_hull_meV_per_atom": 12, "magnetic_order": "none"}, "notes_on_the_results": {"notes": ["A separate calculation in r²SCAN, without spin–orbit coupling, gave 91 μΩ cm at 300 K, so either value may be well off.", "The values aren't for the structure given, but for the one to which it relaxes again in PBEsol without dispersion forces or spin–orbit coupling, where its volume is 5.9% smaller.", "In μΩ cm, the resistivity is 1207 times the transport coupling, λ_tr, over the square of the plasma energy in eV, times 0.97 for how fully 300 K excites the phonons, and times 0.95 for the rest: the current favours the states that scatter least, and the bands change within kT of the Fermi level. The rise with temperature and the value at 77 K are by Ziman's formula, which at 77 K lay 10 to 80% above the full Boltzmann equation in our tests.", "The wire is a square one along a, the best of three directions at right angles, whose walls scatter every electron diffusely. Wires in other directions may differ: in our two tests on cubic metals, they gave up to 7% more in NiAl, and about twice as much in ReO₃.", "The mean free path isn't scaled to the converged plasma energy, and its convergence with the mesh for the Fermi surface wasn't checked. With an eighth of the points on the mesh for the Fermi surface, the resistivity comes out 2% higher, and changes by up to 4% along single directions, and the wire's differs by 2%. The full mesh's density of states is within 3% of the converged one. The phonons' own mesh wasn't refined. The phonons were calculated directly at none of the wavevectors that would double the primitive cell, so an instability there could be missed.", "The remaining notes are on the crystal's structure and ground state.", "The crystal's relaxation began in space group C2/m with 3 atoms in the primitive cell, and ended within 0.03 Å of the higher symmetry of space group R-3m.", "The crystal lies 12 meV per atom above another structure of this formula, in space group P-3m1."]}, "run_times": {"this_property": ["PBEsol single point (3 atoms, 108 k-points): 4 s on 4 vCPUs (Intel Xeon).", "PBEsol relaxation, 2 runs (3 atoms): 13 s (500 k-points, 7 steps) and 16 s (2,916 k-points, 6 steps) on 4 vCPUs.", "PBEsol+SOC DFPT electron–phonon coupling with its ground state, Boltzmann resistivity and Eliashberg equations (3 atoms, 675 k-points, 25-point q-mesh, 12,800-point fine k- and q-mesh): 44 min on 60 vCPUs (Intel Xeon).", "Together these used 44 vCPU-hours."]}}